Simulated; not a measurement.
{"fragment": "CH3", "formula": "CH3", "covered_by": "PhEt*, 2 in the cell, or 1.2 a nm²", "abbreviations": {"PhEt": "ethylbenzene, C8H10"}, "face": "Mo(321)", "about": "Part of a network of reactions for the thermal atomic layer deposition of Mo on itself. The slab was cut from the crystal at rev-vdW-DF2's lattice (a = 3.149 Å), and is 8.2 Å thick, with its lowest 45% of atoms held. It has narrow (110) terraces, between close-packed steps. In rev-vdW-DF2's tests of this slab with Cl, CO and an adatom, a finer k-mesh than the energies' moved an energy of adsorption by up to 0.02 eV (0.9%), a wider cell (where the site was the same) by 0.010 eV (0.5%), and more held layers by 0.007 eV (0.4%), where the percentages are of those energies' mean size.", "method": "Plane-wave PAW DFT in our DFT code. rev-vdW-DF2 made the structures and vibrations, from starts that learned potentials proposed, and r²SCAN+rVV10, optB88-vdW and RPBE are single points on those structures. optB88-vdW is close kin to rev-vdW-DF2, so their agreement shows little. RPBE has no dispersion, so it binds large fragments too weakly, to the slab and to each other. A star marks what is adsorbed. Energies are electronic, with no zero-point energy unless they say so. PET-MAD ran with D3 dispersion. The slab is Mo99, with its lowest 45 atoms held, in a cell of 1.67 nm² by 27.5 Å, with a dipole correction. Its k-mesh is 2×2 shifted for structures and 2×2 shifted for energies, which are extrapolated from a Gaussian smearing of 0.2 eV. Each energy had a search for lower electronic states. rev-vdW-DF2's also tested for a magnet, and the other methods have spin only where it found one. In a bond or a structure the slab's atoms are marked (s) and the layer's (l), and z is from the slab's highest atom under the layer alone. Atoms count as bonded within 1.22 times the sum of their covalent radii plus 0.1 Å, and hollows of different stacking aren't told apart. Wavenumbers are with the slab held still, so by the reduced mass the stretch of a bond to one of its atoms is too low, by up to about half where that atom is much the lighter. The layer is held still too, so the stretch of a heavy atom's bond to one of its light atoms can be several times too low. The layer's copies are spectators, and whatever the equation names is added to them. Every structure has that same count, which stay whole on the slab but are arranged anew, and its energy is taken against the layer alone, as its own search arranged it, which needn't be the lowest way. What is added can squeeze the spectators into the rest of a small cell, which can cost more than on a wide face at this coverage. Only a metal atom that is added, bare or in a complex, may bond to spectators, and not if one of its ligands is their like. Any other bond to one counts as another species, and so as another step. Whether such a layer would form, or last at a process's temperature, isn't tested here.", "the_layer_alone_in_rev-vdW-DF2": {"copies_by_their_bonds": {"C to 1 Mo (×2); C to 2 Mo (×4)": 1, "C to 1 Mo (×3); C to 2 Mo (×4); H to 1 Mo": 1}}, "known_errors": ["Against 9 binding energies of H, O and small molecules on Ru, Rh and Ir, derived from measurements, the mean absolute error was 0.33 eV (29% of the mean size) in rev-vdW-DF2, 0.49 (43%) in r²SCAN+rVV10, 0.33 (29%) in optB88-vdW and 0.29 (25%) in RPBE. In rev-vdW-DF2, all of them were too strong. RPBE's error is mostly that of NH₃ and two alkanes, which it binds too weakly or not at all. In rev-vdW-DF2, 7 differences between them of over 0.2 eV (0.61 on average) were 25% off, and 100% had the right sign. So rev-vdW-DF2 missed our pass mark (0.2 eV and 25%, with differences under 50% off and 85% right in sign). Trends between faces are barely tested. No measured case had a halogen, a precursor or a large ligand, or was on Mo or a compound.", "That check is of clean faces. Among spectators only two values were checked, water's binding among O on Ru and CO's barrier to burning among O on Rh (with 0.44 of a layer, against the measured 0.5), and the mean absolute error was 0.18 eV (20% of the mean size) in rev-vdW-DF2, 0.33 (37%) in r²SCAN+rVV10, 0.18 (21%) in optB88-vdW and 0.27 (30%) in RPBE. These are too few for a pass.", "A lower arrangement may exist. A fragment that is no step's reactant has seldom had such a start.", "Of 161 random states and tops on covered faces, a search twice as long from another seed found one lower by over 0.1 eV for 29 (18%), by 1.12 eV at most, and only a higher one for 25. It found one for 1 of the 2 that had none.", "In 14 random cases with no spin in the narrower cells, VASP's r²SCAN+rVV10 gave the saddles' heights over their two ends within 0.008 eV of this program's on average (1.0% of their mean size), and 0.04 eV at worst."], "search": "The learned potential PET-MAD relaxed 65 starts, and then 32 changes to the lowest. Some were set aside, as a spectator broke up (4 starts); it bonded to a spectator (1 start). Another learned potential relaxed the lowest again. DFT relaxed 4 of the proposed structures.", "reaction": "CH3(g) → CH3*", "its_energy_eV": {"covered": {"rev-vdW-DF2": -2.8, "r²SCAN+rVV10": -2.79, "optB88-vdW": -2.75, "RPBE": -2.31, "range": "0.49 eV, 18% of their mean size (0.05 eV without RPBE)", "signs": "agree"}, "clean": {"rev-vdW-DF2": -2.82, "r²SCAN+rVV10": -2.82, "optB88-vdW": -2.76, "RPBE": -2.34}}, "rise_from_the_clean_face_eV": {"rev-vdW-DF2": 0.02, "r²SCAN+rVV10": 0.03, "optB88-vdW": 0.01, "RPBE": 0.04, "range": "0.03 eV, of values near zero (0.02 eV without RPBE)", "signs": "too near zero to tell"}, "in_rev-vdW-DF2": {"bonded": "C to 2 Mo", "bonded_on_the_clean_face": "C to 2 Mo", "bonds_to_the_slab_Å": {"C1–Mo(s)": [2.23, 2.4]}, "own_bonds_Å": {"C1–H2": 1.13, "C1–H3": 1.11, "C1–H4": 1.1}, "bader_charge_e": -0.5, "bader_charges_e": {"C1": -0.49, "H2": -0.03, "H3": 0.01, "H4": 0.01}, "work_function_eV": {"the_layer_alone": 3.6, "with_it": 3.54}, "wavenumbers_cm-1": "94 184 235 396 491 529 1173 1306 1370 2682 2896 2966", "to_the_nearest_spectators_Å": ["H3–H(l) 2.46", "H4–H(l) 4.32"], "structure_Å": "C1 0.00 0.00 1.83; H2 0.88 0.67 2.06; H3 -0.87 0.59 2.16; H4 0.13 -0.87 2.49; Mo(s) 1.41 0.46 -0.06; Mo(s) -0.95 -0.86 0.00; H(l) -2.34 2.55 1.92; H(l) -3.57 -3.10 2.17"}, "notes": ["Some of the clean face's values are from a cell of another width."], "run_times": ["a search for a fragment's layers with the learned potential PET-MAD (225 atoms): 5,498 s on 16 vCPUs (AMD EPYC).", "anneals by molecular dynamics, and relaxations with a learned potential, and not DFT (135 atoms): 91 s on one shared H100.", "relaxations with a learned potential, and not DFT, 2 runs (135 to 139 atoms): 1 to 2 s each on one shared H100.", "rev-vdW-DF2 relaxation of a slab in our DFT code, 8 runs (135 to 139 atoms): 321 to 1,118 s each on 16 vCPUs (AMD EPYC, Intel Xeon).", "rev-vdW-DF2 single point on a slab in our DFT code, with a search for lower electronic states, 3 runs (135 to 139 atoms): 79 to 951 s each on 16 vCPUs (AMD EPYC, Intel Xeon).", "a search for a fragment's poses with the learned potential PET-MAD (103 atoms): 204 s on 16 vCPUs (Intel Xeon).", "a search for a fragment's poses among spectators with the learned potential PET-MAD (139 atoms): 591 s on 16 vCPUs (Intel Xeon).", "r²SCAN+rVV10 single point on a slab in our DFT code, with a search for lower electronic states, 2 runs (135 to 139 atoms): 307 to 502 s each on 16 vCPUs (AMD EPYC).", "optB88-vdW single point on a slab in our DFT code, with a search for lower electronic states, 2 runs (135 to 139 atoms): 76 to 86 s each on 16 vCPUs (AMD EPYC).", "RPBE single point on a slab in our DFT code, with a search for lower electronic states, 2 runs (135 to 139 atoms): 60 to 217 s each on 16 vCPUs (AMD EPYC, Intel Xeon).", "rev-vdW-DF2 force constants of an adsorbate by finite differences in our DFT code (139 atoms): 2,290 s on 16 vCPUs (Intel Xeon)."]}